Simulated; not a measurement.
{"formula": "Ba3SrTa2O9", "space_group": "P6_3/m", "property": "effective masses", "method": {"name": "r²SCAN without spin–orbit coupling or phonons, as the bare bands' conductivity masses, averaged over each edge's carriers at 300 K", "program": "The DFT code and BoltzTraP2 26.3.1", "known_error": "We have no test on bands as narrow as its holes', whose masses depend strongly on the functional, and whose real carriers often hop as small polarons, while in our tests the electrons' masses of 12 semiconductors were 8% off HSE06's."}, "notes": ["A carrier's mass is the harmonic mean over directions.", "The distance to the next band is the least at one k-point, among the states within 0.1 eV of the edge.", "A density-of-states mass gives the effective density of states at 300 K, and can lie under the conductivity mass where a band isn't parabolic.", "Spin–orbit coupling on its heavy atoms can change the masses markedly.", "Coordinates of k are in the reciprocal axes of the conventional cell.", "The remaining notes are on the crystal's structure and ground state.", "In a wide-gap oxide of Ti, V, Nb, Ta, Mo or W, the gap in r²SCAN is typically 0 to 15% below the measured edge of absorption, by our tests."], "values": {"electron_mass_mₑ": 2.0, "electron_masses_by_direction_mₑ": {"in the ab plane": 2.3, "along c": 1.6}, "electron_density_of_states_mass_mₑ": 1.8, "effective_density_of_conduction_states_at_300_K_per_cm3": 6e+19, "conduction_bottom_at": "Γ", "distance_to_the_next_conduction_band_eV": 0.07, "hole_mass_mₑ": 12, "hole_masses_by_direction_mₑ": {"in the ab plane": 9.5, "along c": 30}, "hole_density_of_states_mass_mₑ": 19, "effective_density_of_valence_states_at_300_K_per_cm3": 2.1e+21, "valence_top_at": "near k = (0.18, 0.07, 0)", "distance_to_the_next_valence_band_eV": 0.0}, "structure": {"cell": {"a": 6.084, "c": 15.465}, "sites": [["Ba", "2a", 0, 0, 0.25], ["Ba", "4f", "1/3", "2/3", 0.1194], ["Sr", "2b", 0, 0, 0], ["Ta", "4f", "1/3", "2/3", 0.6544], ["O", "6h", 0.4758, 0.0452, 0.25], ["O", "12i", 0.1147, 0.3551, 0.5986]], "relaxed_in": "r²SCAN", "starting_structure": "a measured one from the Crystallography Open Database"}, "ground_state": {"method": "r²SCAN", "program": "dft", "energy_above_hull_meV_per_atom": 0, "magnetic_order": "none"}, "run_times": {"this_property": ["r²SCAN single point with band energies, 6 runs (30 atoms, 32 k-points): from 13 s (bands at 18 k-points) to 62 s (bands at 320 k-points) on 16 vCPUs (AMD EPYC), summing to 3.4 min.", "r²SCAN single point with band energies (30 atoms, 32 k-points, bands at 1 k-point): 13 s on 4 vCPUs (AMD EPYC).", "BoltzTraP2, band interpolation and Boltzmann transport (30 atoms, 16 bands, 246 irreducible k-points): 17 s on 4 vCPUs (AMD EPYC).", "Together these used 57 vCPU-minutes."]}}